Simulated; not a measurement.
{"formula": "Sc0.233Hf0.767Ru", "space_group": "Pm-3m", "property": "random alloy", "of": {"alloy": "Sc1-xHfxRu", "x": 0.767}, "method": {"name": "r²SCAN on a special quasirandom cell of 60 atoms, at 0 K and without the entropy of mixing", "program": "The DFT code, and icet 4.0 for the arrangement", "known_error": "We have no test on such alloys, and in our tests on eight alloys of two metals, the mixing energy missed the measured or fitted one by 17 meV per atom on average, and by 48 in Cu–Au."}, "notes": ["Neither end member was found to have moments, and the cell was calculated without spin.", "The distances are means over each shared site's 8 nearest atoms."], "structure": {"cell": {"a": 3.222}, "sites": [[{"Sc": 0.233, "Hf": 0.767}, "1a", 0, 0, 0], ["Ru", "1b", 0.5, 0.5, 0.5]], "relaxed_in": "r²SCAN", "starting_structure": "one between the relaxed ScRu and HfRu, both begun in the structure of ScRu, which is a measured one from the Crystallography Open Database"}, "values": {"mixing_energy_meV_per_atom": -48.0, "interaction_parameter_eV_per_shared_site": -0.537, "formation_energy_eV_per_atom": -0.841, "density_g_per_cm3": 12.33, "volume_Å3_per_atom": 16.72, "volume_above_vegards_law_percent": 0.0, "mean_nearest_neighbour_distances_Å": {"Sc–Ru": 2.81, "Hf–Ru": 2.79}}, "ground_state": {"method": "r²SCAN", "program": "dft", "energy_above_hull_meV_per_atom": 0}, "notes_on_the_results": {"notes": ["Among measured and predicted phases the hull is of ScHf3Ru4 (Pmmm) and ScHf5Ru6 (Cmmm), and lies 46 meV per atom below the end members in this structure, from which the mixing energy is taken. The alloy lies below that hull.", "The mixing energy takes the end members on their usual meshes, and would be −48.1 meV per atom with them on the cell's own k-points. In our tests on small cells of metals, the k-points left errors of up to 4 meV per atom in the mixing energy.", "The structure is the supercell's average, in ScRu's symmetry, and the atoms lie up to 0.04 Å from its sites. A learned potential took the relaxation's first steps, and DFT finished it.", "The formation energy is relative to hcp Hf, hcp Sc (ferromagnetic in r²SCAN, unlike the real metal; the moments lower that metal by about 40 meV per Sc atom) and hcp Ru."]}, "run_times": {"this_property": ["r²SCAN single point, 9 runs: from 3 s (2 atoms, 13×13×13 k-mesh, light settings) to 11 s (4 atoms, 1,024 k-points, spin-polarised, light settings) on 4 vCPUs, summing to 46 s.", "r²SCAN relaxation, 2 runs (2 atoms, 4 steps): 6 s (2,916 k-points) and 8 s (6,912 k-points) on 4 vCPUs (Intel Xeon 6975P-C).", "r²SCAN single point with band energies (2 atoms, 1,372 k-points, bands at 231 k-points): 5 s on 4 vCPUs (Intel Xeon 6975P-C).", "The learned potential PET-MAD, first guess at the structure, which DFT may not use (2 atoms): 11 s on 4 vCPUs (AMD EPYC).", "r²SCAN single point, 6 runs (2 atoms): from 4 s (1,458 k-points, light settings) to 41 s (3,000 k-points) on 4 vCPUs (AMD EPYC), summing to 94 s.", "r²SCAN single point (60 atoms, 100 k-points): 4.8 min on 16 vCPUs (AMD EPYC).", "r²SCAN relaxation, 2 runs (2 atoms): 7 s (2,916 k-points, 5 steps) and 11 s (6,912 k-points, 4 steps) on 4 vCPUs (AMD EPYC).", "r²SCAN relaxation (60 atoms, 48 k-points, 4 steps): 4.1 min on 16 vCPUs (AMD EPYC).", "r²SCAN single point with band energies (2 atoms, 1,372 k-points, bands at 231 k-points): 7 s on 4 vCPUs (AMD EPYC).", "The learned potential PET-MAD, relaxations of the shaken end members, with the choice of their supercell (60 atoms): 49 s on 4 vCPUs (AMD EPYC).", "icet and the learned potential PET-MAD, search for a special quasirandom structure, and its relaxation to start DFT from (60 atoms): 52 s on 4 vCPUs (AMD EPYC).", "Together these used 2.7 vCPU-hours.", "Its runs, timed or not, include those on its pure end members."]}}